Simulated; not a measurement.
{"formula": "As2Te3", "space_group": "C2/m", "property": "relaxed structure and ground state", "method": {"name": "optB88-vdW", "program": "VASP 6.6.1", "in_general": "The crystal is relaxed with density functional theory in VASP, a plane-wave PAW code, using optB88-vdW, a nonlocal van der Waals functional, with spin. DFT starts from a learned potential's guess (PET-MAD or PET-OMat) where that lies near the starting structure, and from the starting structure too where the guess goes far. A few collinear magnetic orders are tried wherever a moment survives, and the relaxation keeps the starting symmetry unless such an order lowers it. All this is at 0 K, for perfectly ordered crystals, without zero-point energy, spin–orbit coupling or a Hubbard U. VASP gives the energies, forces and stresses, and our own optimiser moves the atoms and the cell, with the stress corrected for the finite cutoff.", "caveats": ["Spin–orbit coupling, which is left out, may narrow or close this gap. In our tests on 257 tellurides, pooled over methods from PBE and r²SCAN to hybrids and G₀W₀, it took 0.2 eV off the gap in the median, and up to 0.6."]}, "values": {"volume_Å3_per_atom": 29.85, "density_g_per_cm3": 5.93, "formation_energy_eV_per_atom": -0.006, "band_gap_eV": 0.39, "least_direct_gap_eV": 0.46, "magnetic_order": "none"}, "structure": {"cell": {"a": 14.569, "b": 4.096, "c": 10.061, "beta": 96.03}, "sites": [["As", "4i", 0.1174, 0, 0.4415], ["As", "4i", 0.2975, 0, 0.8597], ["Te", "4i", 0.1257, 0, 0.964], ["Te", "4i", 0.2805, 0, 0.3384], ["Te", "4i", 0.4678, 0, 0.7141]], "relaxed_in": "optB88-vdW", "starting_structure": "a measured one from the Crystallography Open Database", "before_relaxation": {"space_group": "C2/m", "cell": {"a": 14.337, "b": 4.015, "c": 9.887, "beta": 95.06}, "sites": [["As", "4i", 0.1129, 0, 0.4404], ["As", "4i", 0.299, 0, 0.8592], ["Te", "4i", 0.1253, 0, 0.9637], ["Te", "4i", 0.278, 0, 0.3406], ["Te", "4i", 0.4711, 0, 0.7116]]}}, "measured": ["Measured at 300 K: a = 14.337 Å, b = 4.015 Å, c = 9.887 Å and β = 95.06° (Morin et al., Inorganic Chemistry 54, 9936, 2015; COD 9017478). The relaxed volume is 5.3% larger. In the measured cell, the relaxed fractional coordinates put every atom within 0.07 Å of its measured place."], "notes_on_the_results": {"notes": ["Relaxed As₂Te₃: space group C2/m, 10 atoms in the primitive cell, 29.85 Å³ per atom, 5.93 g/cm³", "Neighbours: As1 has 3 Te (1 at 2.69 and 2 at 2.79 Å). As2 has 6 Te at 2.81 to 3.01 Å. Te1 has 3 As (1 at 2.81 and 2 at 2.86 Å). Te2 has 3 As (1 at 2.69 and 2 at 3.00 Å). Te3 has 3 As (2 at 2.79 and 1 at 3.01 Å).", "The strongest bonds, judged by their lengths, form chains, and the shortest contact between those is As–Te at 3.26 Å.", "DFT ends in this structure both from the starting structure and from a learned potential's guess.", "Formation energy: −0.006 eV per atom, from grey As (space group R-3m) and trigonal Te (space group P3_121).", "Magnetism: no moments survive from a start with parallel spins.", "Band gap (optB88-vdW): 0.39 eV, indirect, from a point near k = (0.03, 0, 0.27) to the zone-boundary point k = (1, 0, −0.5). The least direct gap is 0.46 eV, at a point near k = (0.07, 0, 0.27). Spin–orbit coupling, which is left out, may narrow or close this gap. In our tests on 257 tellurides, pooled over methods from PBE and r²SCAN to hybrids and G₀W₀, it took 0.2 eV off the gap in the median, and up to 0.6. Here k is in the reciprocal axes of the conventional cell."]}, "run_times": {"this_calculation": ["VASP, optB88-vdW single point, 2 runs (10 atoms, 25 k-points, spin-polarised, light settings): 46 s each on 16 vCPUs (AMD EPYC).", "The learned potential PET-OMat, finite-difference Hessian to precondition DFT's relaxation, 5 runs (10 atoms): 7 to 9 s each on 4 vCPUs, summing to 40 s.", "VASP, optB88-vdW relaxation, 5 runs (10 atoms): from 3.4 min (25 k-points, 5 steps) to 12 min (36 k-points, 10 steps) on 16 vCPUs, summing to 34 min.", "VASP, optB88-vdW single point with band energies (10 atoms, 80 k-points, bands at 254 k-points): 6.6 min on 16 vCPUs (AMD EPYC).", "Together these used 11 vCPU-hours."]}}